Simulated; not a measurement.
{"formula": "CaPd2AsP", "space_group": "I4/mmm", "property": "plasma frequency and Fermi velocity", "method": {"name": "r²SCAN", "program": "The DFT code and BoltzTraP2 26.3.1", "known_error": "In our tests on 28 metals, its plasma frequencies missed the measured ones by 13% in the median and were mostly too high, most of all in the magnets Fe and FeSn, at 1.7 and 2.6 times the measured."}, "notes": ["BoltzTraP2 interpolated the bands from 1872 irreducible k-points. The sums over the Fermi surface are at 300 K, without spin–orbit coupling. The plasma frequency is Drude's, unscreened. All electrons are taken to have one mean free path λ, which isn't calculated. Correlations that make electrons heavier are left out."], "structure": {"cell": {"a": 4.146, "c": 20.982}, "sites": [["Ca", "4e", 0, 0, 0.1157], ["Pd", "4c", 0, 0.5, 0], ["Pd", "4e", 0, 0, 0.3222], ["As", "4d", 0, 0.5, 0.25], ["P", "4e", 0, 0, 0.4334]], "relaxed_in": "r²SCAN", "starting_structure": "a calculated one, made by putting other elements into a structure from the Materials Project or the Crystallography Open Database and relaxing it with the learned potential PET-OMat"}, "values": {"plasma_frequency_eV": 3.62, "rms_fermi_velocity_1e5_m_per_s": 4.97, "resistivity_times_mean_free_path_1e-16_ohm_m2": 21.0, "lowest_plasma_frequency_eV": 3.17, "highest_plasma_frequency_eV": 3.83, "resistivity_times_mean_free_path_along_best_axis_1e-16_ohm_m2": 18.9, "resistivity_times_mean_free_path_along_worst_axis_1e-16_ohm_m2": 27.3}, "ground_state": {"method": "r²SCAN", "program": "dft", "energy_above_hull_meV_per_atom": 48, "magnetic_order": "none"}, "notes_on_the_results": {"notes": ["The plasma frequency is 3.83 eV in the ab plane and 3.17 along c, with a root mean square of 3.62. On their own k-mesh, these sums have 0.37 states per eV and atom at the Fermi level.", "The resistivity times λ is 18.9 × 10⁻¹⁶ Ω m² in the ab plane and 27.3 along c, with a harmonic mean of 21.0."]}, "run_times": {"this_property": ["r²SCAN single point with band energies (10 atoms, 256 k-points, bands at 60 k-points): 23 s on 4 vCPUs (Intel Xeon).", "r²SCAN single point with band energies, 9 runs (10 atoms, 256 k-points): from 7 s (bands at 119 k-points) to 24 s (bands at 320 k-points) on 16 vCPUs, summing to 2.4 min.", "BoltzTraP2, band interpolation and Boltzmann transport, 5 runs (10 atoms, 5 bands): from 6 s (60 irreducible k-points) to 28 s (1,872 irreducible k-points) on 4 vCPUs (AMD EPYC), summing to 55 s.", "Together these used 44 vCPU-minutes."]}}